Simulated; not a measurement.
{"material": "amorphous SiO₂/largely crystalline HfO₂ with an oxide layer of 75% Ca and 25% P", "family": "dipole layers between amorphous silica and largely crystalline hafnia", "design": {"dopant": "P", "codopant": "Ca", "share": 75}, "added_cations_1e14_per_cm2": {"Ca": 5.44, "P": 1.81}, "method": "Learned potentials made this structure. NEP89 quenched the two films, and PET-MAD relaxed them, and then, with every mass set to 25 u, melted the middle of the stack at 5000 K, held it at 3200 K for 4.5 ps, cooled it to 1400 K in 9 ps and then to 100 K, and relaxed it. r²SCAN at 500 eV (PAW, Γ point, dipole correction) then relaxed it for up to 12 steps, towards 0.12 eV/Å. Atoms tagged 0 stayed where the potentials put them, and those tagged 2 moved as one body. The undoped stacks' and crystalline oxides' values were calculated beforehand in the DFT code, with the same PAW files. A threshold shift is the vacuum step of a blank, which is the same stack with a layer of HfO₂, less this stack's. In trials with P alone, no chain of bonds joined the silica to the hafnia in 3 of 16 cells. The shift of such a cell is that of two separate faces with the oxide between them, and not of a bonded gate stack.", "check_against_measurements": "This method missed its check: for six elements, differences between mean shifts were 0.32 V off, where 0.25 was allowed and predicting no change gives 0.44. That supports a large change's direction, and not its size. The other quantities are unchecked. No measured shift was compared for Ca. No measured shift was compared for P.", "limits": "There is no silicon channel, gate metal or fixed charge, and the layer was put at the interface by hand. The potentials have no explicit long-range electrostatics. PET-MAD's energies favour large dipoles more than r²SCAN's do, so it probably exaggerates differences between layers. The slab's free faces can set its gap. The melt's height is fixed by an assumed volume for each oxide, which the added thickness mostly repeats.", "note": "This is one small glass. Its step scatters from glass to glass by 0.6 to 1.2 V, depending on the layer, so only the mean of many is a prediction. A state's shares are as the DFT code divides it among the atoms, and another division would give other shares.", "zero_of_the_shifts": "The blank only adds HfO₂ to HfO₂, which should shift nothing, yet its vacuum step lies 0.26 ± 0.05 V from that of the stack with no layer, for an unknown cause. So the zero of these shifts is unsure by about that much, and those from the blank were mostly more negative than the measured ones.", "threshold_shift_of_all_cells_V": {"mean": -0.69, "standard_error": 0.088, "cells": 128, "mean_from_the_stack_with_no_layer": -0.425}, "r2SCAN": {"vacuum_step_hafnia_less_silica_eV": -1.032, "slab_gap_eV": 4.405, "highest_filled_state_shares": {"O": 0.95, "Si": 0.04, "Hf": 0.0, "Ca": 0.01, "P": 0.0}, "lowest_empty_state_shares": {"O": 0.41, "Si": 0.01, "Hf": 0.57, "Ca": 0.02, "P": 0.0}, "threshold_shift_V": -0.337, "largest_force_left_eV_per_angstrom": 0.099, "dopants": {"Ca": {"effective_coordination_number": 5.24, "oxygen_bond_angstrom": 2.428, "share_of_its_oxygens_on_Si": 0.46, "share_of_its_oxygens_on_Hf": 0.46}, "P": {"effective_coordination_number": 3.96, "oxygen_bond_angstrom": 1.541, "share_of_its_oxygens_on_Si": 0.12, "share_of_its_oxygens_on_Hf": 0.38}}, "Si_O_Si_bridges": 41, "oxygens_on_one_Si": 14, "O_O_bonds": 0}, "structure_from_the_learned_potentials": {"cell_angstrom": [10.5, 10.5, 29.0], "elements": "O O Si O O O O Si Si O O Si O O O Si O O Si Si Si O O Si O O O Si O O Si Si O O O O O Si Si O O O Si Si O O Si O O Si O O O O O O O O O Si O Si Si O O O O Si Si O O Si Hf O O O Hf Hf O O O Hf O Hf O Hf Hf O O Hf Hf O O O O Hf O O O O Hf Hf O Hf Hf O O O O O O O O O Hf Hf Hf Hf O O O O O Hf O O Hf O O O O Hf O O O Hf Hf O O O Hf O O O Ca O O O O Ca O Ca O O O O O P O Ca P Ca Ca", "tags": "1000101110101100011011011111001100111011010100010001010111100101000010001122121211112122222221222112121221121122111212221221111111121222112212211111111111111111111", "positions_angstrom": [[8.515, 1.874, 10.95], [0.514, 7.755, 8.068], [7.578, 5.099, 6.107], [5.448, 2.96, 7.461], [10.319, 10.377, 10.905], [6.96, 9.418, 5.89], [8.938, 6.542, 12.204], [7.94, 3.222, 11.632], [3.405, 0.088, 9.504], [1.35, 4.02, 5.523], [8.78, 10.377, 15.523], [0.034, 3.964, 6.507], [2.538, 3.661, 11.635], [3.738, 5.602, 14.359], [3.249, 5.728, 5.753], [6.077, 6.374, 8.361], [7.47, 6.648, 5.533], [9.781, 6.405, 9.714], [8.977, 0.505, 10.216], [3.808, 7.034, 6.517], [5.474, 4.789, 10.765], [4.722, 5.604, 11.929], [5.039, 7.69, 5.688], [5.673, 8.786, 17.664], [8.409, 4.411, 10.611], [7.667, 10.02, 10.337], [5.716, 1.271, 10.788], [3.67, 6.307, 12.927], [6.71, 7.757, 7.794], [0.316, 5.029, 7.698], [6.188, 0.123, 9.809], [1.185, 0.208, 11.724], [4.504, 6.445, 7.891], [2.979, 3.756, 7.594], [8.52, 3.381, 13.118], [2.563, 0.541, 10.864], [1.693, 7.798, 17.913], [4.164, 3.02, 8.418], [9.434, 5.558, 11.018], [7.054, 8.987, 16.796], [4.05, 3.232, 5.27], [1.792, 5.736, 9.69], [5.555, 2.891, 5.855], [8.42, 9.937, 16.99], [9.461, 0.794, 8.701], [3.743, 1.508, 8.826], [9.966, 0.881, 7.171], [4.774, 9.712, 9.708], [0.534, 10.145, 6.859], [2.902, 4.169, 6.003], [2.411, 9.718, 8.598], [6.175, 5.997, 9.924], [6.595, 4.036, 5.343], [2.213, 6.21, 12.239], [0.008, 2.388, 6.895], [2.154, 8.789, 14.897], [3.648, 10.454, 13.806], [0.236, 4.748, 11.578], [1.612, 9.275, 12.432], [0.559, 6.25, 8.709], [9.084, 4.483, 5.941], [2.872, 9.058, 13.449], [1.488, 8.949, 7.513], [4.568, 3.909, 9.739], [8.576, 0.774, 6.361], [6.12, 1.372, 5.68], [6.996, 5.216, 7.642], [7.029, 0.372, 6.616], [1.828, 5.012, 11.189], [2.605, 8.134, 6.627], [6.599, 0.377, 8.24], [6.583, 7.89, 6.169], [3.213, 10.278, 15.877], [0.172, 9.117, 20.12], [6.482, 5.615, 23.722], [1.564, 0.367, 21.916], [4.098, 3.698, 19.608], [2.674, 9.114, 22.198], [8.266, 4.05, 18.013], [9.34, 3.865, 21.717], [3.542, 3.211, 17.721], [3.881, 4.519, 16.006], [0.416, 0.977, 18.722], [9.599, 4.239, 19.577], [4.04, 2.117, 23.686], [1.327, 9.606, 18.632], [0.088, 0.363, 23.303], [4.093, 0.367, 21.722], [9.289, 2.116, 23.677], [2.677, 2.116, 22.207], [7.924, 5.614, 22.194], [9.287, 5.619, 23.673], [6.484, 9.11, 23.722], [2.91, 0.378, 17.986], [1.231, 2.115, 23.73], [5.339, 0.361, 23.307], [4.091, 3.864, 21.723], [8.081, 9.102, 20.091], [1.46, 0.817, 16.002], [6.81, 3.862, 21.915], [3.373, 7.096, 18.826], [5.338, 7.362, 23.3], [0.126, 5.928, 19.402], [5.338, 3.863, 23.308], [7.926, 2.114, 22.2], [5.577, 9.88, 18.81], [5.909, 4.288, 19.044], [1.561, 3.865, 21.916], [8.102, 5.731, 20.057], [3.226, 5.883, 17.276], [9.338, 7.363, 21.711], [6.81, 0.363, 21.912], [0.477, 3.623, 18.237], [4.414, 8.824, 16.663], [7.022, 2.483, 18.398], [0.086, 3.864, 23.305], [4.133, 0.424, 19.639], [2.674, 5.616, 22.2], [1.23, 5.617, 23.724], [9.342, 0.368, 21.715], [6.765, 2.418, 16.302], [4.088, 7.362, 21.716], [6.483, 2.111, 23.726], [1.717, 2.296, 17.427], [8.372, 2.193, 19.99], [2.882, 2.1, 20.096], [9.261, 0.238, 19.644], [5.442, 1.951, 19.533], [9.378, 8.228, 13.97], [2.957, 9.097, 19.899], [4.655, 1.164, 16.121], [0.086, 7.364, 23.297], [8.536, 6.846, 17.766], [1.557, 7.365, 21.905], [4.041, 9.112, 23.672], [7.924, 9.113, 22.192], [6.93, 5.734, 18.035], [9.635, 9.271, 17.873], [6.808, 7.364, 21.905], [1.232, 9.111, 23.722], [9.33, 7.501, 19.516], [9.29, 9.115, 23.668], [4.039, 5.617, 23.678], [3.106, 5.51, 19.977], [7.141, 4.496, 14.603], [6.356, 0.881, 14.272], [9.699, 5.694, 14.508], [5.089, 3.07, 14.589], [7.417, 6.753, 14.15], [0.184, 10.05, 14.47], [0.856, 1.248, 12.895], [0.818, 5.686, 17.053], [5.502, 7.308, 18.416], [3.948, 7.92, 13.034], [6.327, 3.693, 11.666], [1.881, 3.708, 15.83], [7.991, 0.662, 18.0], [5.752, 1.825, 15.278], [5.892, 5.149, 16.42], [7.196, 9.194, 14.347], [8.918, 6.789, 13.777], [0.402, 3.419, 13.522], [4.209, 2.041, 12.183]]}, "structure_after_r2SCAN": {"cell_angstrom": [10.5, 10.5, 29.0], "elements": "O O Si O O O O Si Si O O Si O O O Si O O Si Si Si O O Si O O O Si O O Si Si O O O O O Si Si O O O Si Si O O Si O O Si O O O O O O O O O Si O Si Si O O O O Si Si O O Si Hf O O O Hf Hf O O O Hf O Hf O Hf Hf O O Hf Hf O O O O Hf O O O O Hf Hf O Hf Hf O O O O O O O O O Hf Hf Hf Hf O O O O O Hf O O Hf O O O O Hf O O O Hf Hf O O O Hf O O O Ca O O O O Ca O Ca O O O O O P O Ca P Ca Ca", "tags": "1000101110101100011011011111001100111011010100010001010111100101000010001122121211112122222221222112121221121122111212221221111111121222112212211111111111111111111", "positions_angstrom": [[8.551, 1.782, 11.02], [0.514, 7.755, 8.068], [7.578, 5.099, 6.107], [5.448, 2.96, 7.461], [10.324, 10.283, 10.832], [6.96, 9.418, 5.89], [8.742, 6.393, 12.169], [8.017, 3.186, 11.613], [3.413, 0.083, 9.493], [1.35, 4.02, 5.523], [8.469, 10.392, 15.259], [0.034, 3.964, 6.507], [2.541, 3.713, 11.648], [3.532, 5.651, 14.191], [3.249, 5.728, 5.753], [6.077, 6.374, 8.361], [7.47, 6.648, 5.533], [9.793, 6.411, 9.727], [8.98, 0.448, 10.203], [3.808, 7.034, 6.517], [5.519, 4.777, 10.758], [4.868, 5.604, 11.992], [5.039, 7.69, 5.688], [5.408, 8.856, 17.585], [8.537, 4.288, 10.518], [7.655, 9.979, 10.321], [5.731, 1.266, 10.773], [3.701, 6.382, 12.8], [6.71, 7.757, 7.794], [0.316, 5.029, 7.698], [6.188, 0.112, 9.8], [1.18, 0.141, 11.648], [4.504, 6.445, 7.891], [2.979, 3.756, 7.594], [8.559, 3.443, 13.097], [2.563, 0.548, 10.832], [1.331, 7.961, 17.634], [4.164, 3.02, 8.418], [9.436, 5.521, 11.003], [6.68, 9.095, 16.569], [4.05, 3.232, 5.27], [1.805, 5.685, 9.607], [5.555, 2.891, 5.855], [8.072, 10.022, 16.739], [9.461, 0.794, 8.701], [3.743, 1.508, 8.826], [9.966, 0.881, 7.171], [4.777, 9.702, 9.702], [0.534, 10.145, 6.859], [2.902, 4.169, 6.003], [2.411, 9.718, 8.598], [6.2, 5.994, 9.92], [6.595, 4.036, 5.343], [2.344, 6.367, 11.957], [0.008, 2.388, 6.895], [2.066, 8.825, 14.779], [3.575, 10.487, 13.708], [0.287, 4.858, 11.626], [1.636, 9.197, 12.287], [0.559, 6.25, 8.709], [9.084, 4.483, 5.941], [2.844, 9.068, 13.364], [1.488, 8.949, 7.513], [4.584, 3.906, 9.748], [8.576, 0.774, 6.361], [6.12, 1.372, 5.68], [6.996, 5.216, 7.642], [7.029, 0.372, 6.616], [1.854, 5.051, 11.132], [2.605, 8.134, 6.627], [6.599, 0.377, 8.24], [6.583, 7.89, 6.169], [3.025, 10.359, 15.772], [-0.128, 9.282, 19.856], [6.193, 5.773, 23.446], [1.274, 0.525, 21.64], [3.848, 3.868, 19.36], [2.385, 9.272, 21.922], [8.03, 4.168, 17.732], [9.051, 4.023, 21.442], [3.293, 3.306, 17.477], [3.619, 4.576, 15.824], [0.113, 1.109, 18.435], [9.335, 4.388, 19.311], [3.751, 2.275, 23.411], [1.053, 9.758, 18.402], [-0.202, 0.521, 23.028], [3.804, 0.525, 21.446], [8.999, 2.274, 23.402], [2.388, 2.274, 21.931], [7.635, 5.772, 21.918], [8.998, 5.777, 23.398], [6.194, 9.268, 23.447], [2.667, 0.569, 17.774], [0.942, 2.273, 23.454], [5.05, 0.519, 23.031], [3.801, 4.022, 21.447], [7.799, 9.236, 19.816], [1.258, 0.843, 15.807], [6.52, 4.02, 21.64], [3.072, 7.26, 18.444], [5.048, 7.52, 23.025], [-0.147, 6.071, 19.177], [5.049, 4.021, 23.032], [7.637, 2.272, 21.924], [5.357, 9.948, 18.728], [5.66, 4.407, 18.737], [1.271, 4.023, 21.641], [7.822, 5.874, 19.762], [2.865, 5.992, 16.971], [9.048, 7.521, 21.435], [6.521, 0.521, 21.637], [0.23, 3.782, 17.976], [3.974, 8.833, 16.808], [6.759, 2.625, 18.122], [-0.204, 4.022, 23.03], [3.894, 0.576, 19.403], [2.385, 5.774, 21.925], [0.941, 5.775, 23.448], [9.053, 0.526, 21.44], [6.598, 2.564, 15.976], [3.799, 7.52, 21.441], [6.194, 2.269, 23.451], [1.444, 2.415, 17.223], [8.084, 2.337, 19.708], [2.609, 2.271, 19.826], [8.954, 0.375, 19.368], [5.182, 2.091, 19.261], [9.153, 8.386, 13.588], [2.656, 9.256, 19.639], [4.702, 1.0, 16.007], [-0.204, 7.522, 23.022], [8.324, 6.948, 17.462], [1.268, 7.523, 21.63], [3.751, 9.27, 23.397], [7.635, 9.271, 21.917], [6.708, 5.838, 17.724], [9.304, 9.398, 17.618], [6.519, 7.522, 21.629], [0.943, 9.269, 23.447], [9.062, 7.636, 19.24], [9.0, 9.273, 23.392], [3.749, 5.775, 23.402], [2.876, 5.678, 19.664], [6.762, 4.538, 14.228], [6.15, 1.056, 13.926], [9.796, 6.052, 14.492], [4.695, 3.011, 14.467], [7.362, 6.785, 14.151], [-0.002, 10.05, 14.364], [0.826, 1.171, 12.813], [0.418, 5.884, 16.697], [5.302, 7.345, 18.24], [4.014, 7.983, 13.008], [6.41, 3.705, 11.648], [1.64, 3.69, 15.543], [7.664, 0.776, 17.717], [5.573, 1.851, 15.067], [5.62, 5.204, 16.14], [6.975, 9.288, 14.0], [8.827, 6.898, 13.683], [0.495, 3.342, 13.456], [4.186, 1.978, 12.188]]}, "run_times": ["melt and quench of 2 cells with the learned potential PET-MAD, 64 runs (163 atoms): 2,156 to 5,299 s each on 4 vCPUs (AMD EPYC, Intel Xeon).", "r²SCAN relaxation, 128 runs (163 atoms): 114 to 1,486 s each on 16 vCPUs (AMD EPYC, Intel Xeon).", "HSE06 single point, 4 runs (163 atoms): 415 to 686 s each on 16 vCPUs (AMD EPYC, Intel Xeon)."]}